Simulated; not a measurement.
{"fragment": "H", "formula": "H", "face": "Ir(211)", "about": "Part of a network of reactions for the thermal atomic layer deposition of Ir on itself. The slab was cut from the crystal at rev-vdW-DF2's lattice (a = 3.859 Å), and is 8.5 Å thick, with its lowest 50% of atoms held. It has (111) terraces three atoms wide, between (100) steps. In rev-vdW-DF2's tests of this slab with Cl, CO and an adatom, a finer k-mesh than the energies' moved an energy of adsorption by up to 0.008 eV (0.4%), a wider cell (where the site was the same) by 0.009 eV (0.5%), and more held layers by 0.02 eV (1.2%), where the percentages are of those energies' mean size.", "method": "Plane-wave PAW DFT. rev-vdW-DF2 made the structures and vibrations, from starts that learned potentials proposed, and r²SCAN+rVV10, optB88-vdW and RPBE are single points on those structures. optB88-vdW is close kin to rev-vdW-DF2, so their agreement shows little, and RPBE has no dispersion, so it binds large fragments too weakly. A star marks what is adsorbed. Each fragment is alone in its cell on a clean face, where a film that grows is crowded and rough. Energies are electronic, with no zero-point energy unless they say so. The slab is Ir72, with its lowest 36 atoms held, in a cell of 1.09 nm² by 22.5 Å, with a dipole correction. Its k-mesh is 2×2 shifted for structures and 3×3 shifted for energies, which are extrapolated from a Gaussian smearing of 0.2 eV. Each energy had a search for lower electronic states. rev-vdW-DF2's also tested for a magnet, and the other methods have spin only where it found one. Free molecules and solids were relaxed in rev-vdW-DF2 too, in cells and meshes of their own, and each method has one cutoff for them and the slab. Atoms count as bonded within 1.22 times the sum of their covalent radii plus 0.1 Å, and hollows of different stacking aren't told apart. Wavenumbers are with the slab held still, so by the reduced mass the stretch of a bond to one of its atoms is too low, by up to about half where that atom is much the lighter.", "search": "The learned potential PET-MAD relaxed 32 starts, which were made by docking it at random sites. Another learned potential relaxed 48 more starts. DFT relaxed 4 of the proposed structures.", "known_errors": ["Against 9 binding energies of H, O and small molecules on Ru, Rh and Ir, derived from measurements, the mean absolute error was 0.33 eV (29% of the mean size) in rev-vdW-DF2, 0.49 (43%) in r²SCAN+rVV10, 0.33 (29%) in optB88-vdW and 0.29 (25%) in RPBE. In rev-vdW-DF2, all of them were too strong. RPBE's error is mostly that of NH₃ and two alkanes, which it binds too weakly or not at all. In rev-vdW-DF2, 7 differences between them of over 0.2 eV (0.61 on average) were 25% off, and 100% had the right sign. So rev-vdW-DF2 missed our pass mark (0.2 eV and 25%, with differences under 50% off and 85% right in sign). Trends between faces are barely tested. No measured case had a halogen, a precursor or a large ligand, or was on Mo or a compound.", "A random 75 early fragments were searched again, about three times as hard and from another seed. In rev-vdW-DF2 that found a state over 0.1 eV lower (3% of a mean formation energy) in 6 of them, by at most 0.8 eV. The larger ones among them had had about 50 to 65 starts on PET-MAD, where later ones have 112."], "formation_energy_eV": {"reaction": "0.5 H2(g) → H*", "rev-vdW-DF2": -0.77, "r²SCAN+rVV10": -0.91, "optB88-vdW": -0.71, "RPBE": -0.65, "range": "0.26 eV, 34% of their mean size (0.20 eV without RPBE)", "signs": "agree"}, "in_rev-vdW-DF2": {"bonded": "H to 2 Ir", "bonds_to_the_slab_Å": {"H1–Ir(s)": [1.8, 1.8]}, "bader_charge_e": -0.16, "work_function_eV": {"clean": 5.53, "with_it": 5.58}, "d_band_centre_of_the_bonded_atoms_when_clean_eV": -1.9, "largest_move_of_a_slab_atom_Å": 0.02, "wavenumbers_cm-1": "429 925 1363", "poses_and_their_eV_above_it_on_the_structures_mesh": [["H to 2 Ir", 0.0], ["H to 1 Ir", 0.14], ["H to 2 Ir", 0.18], ["H to 3 Ir", 0.5]], "structure_Å": "H1 0.00 0.00 1.10; Ir(s) -1.35 0.50 0.02; Ir(s) 0.76 -1.23 0.02"}, "run_times": ["a search for a fragment's poses with the learned potential PET-MAD (73 atoms): 38 s on 16 vCPUs (AMD EPYC).", "relaxations with a learned potential, and not DFT (73 atoms): 6 s on one shared H100.", "rev-vdW-DF2 relaxation of a slab, 5 runs (72 to 73 atoms): 37 to 111 s each on 16 vCPUs (AMD EPYC, Intel Xeon).", "rev-vdW-DF2 single point on a slab, with a search for lower electronic states, 3 runs (72 to 73 atoms): 26 to 731 s each on 16 vCPUs (AMD EPYC).", "r²SCAN+rVV10 single point on a slab, with a search for lower electronic states, 2 runs (72 to 73 atoms): 165 to 291 s each on 16 vCPUs (AMD EPYC, Intel Xeon).", "optB88-vdW single point on a slab, with a search for lower electronic states, 2 runs (72 to 73 atoms): 40 to 41 s each on 16 vCPUs (AMD EPYC).", "RPBE single point on a slab, with a search for lower electronic states, 2 runs (72 to 73 atoms): 43 to 47 s each on 16 vCPUs (AMD EPYC).", "rev-vdW-DF2 force constants of an adsorbate by finite differences in the DFT code (73 atoms): 279 s on 16 vCPUs (Intel Xeon)."]}